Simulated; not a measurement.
{"formula": "CaWO4", "space_group": "I4_1/a", "property": "point defect", "of": {"defect": "Cl on O's site"}, "method": {"name": "HSE06 supercell at one k-point, with the atoms held where r²SCAN left them after a search in PBEsol, and corrected for its size", "program": "VASP 6.6.1, with our DFT code for the band gap and the permittivities, and pydefect 0.10.1 for the correction", "known_error": "Twenty donors' levels were 0.13 eV from measured ones on average, but the eight deeper than 0.1 eV were 0.3 off and the worst 1.2."}, "notes": ["Charges from +1 to −1 were calculated, in a supercell of 60 atoms whose images lie 10.0 Å apart. There, at one mean-value k-point, away from Γ, VASP relaxed nine defect structures with PBEsol, and then, with r²SCAN, the best at each charge that the defect held. A relaxation stops, often at its first step in the second functional, once it is predicted to gain under 4 meV more in the first or 8 meV in the second, and that gain is counted. One that runs out of steps may have up to 50 meV left. The size correction (after Kumagai and Oba) uses a static permittivity of 9.3 to 10.9 by axis. Of two sites it is on the one that is lowest at a charge of +1, by 0.00 eV in PBEsol. Its other charges were started only there, and on another site its levels may differ.", "Only the nearest neighbours are listed, so longer bonds may be left out.", "In such a compound of W, HSE06's gap may be too wide as well as too narrow, and the levels' depths err with it.", "The remaining notes are on the crystal's structure and ground state.", "In a wide-gap oxide of Ti, V, Nb, Ta, Mo or W, the gap in r²SCAN is typically 0 to 15% below the measured edge of absorption, by our tests."], "caution": "Some of these results are doubtful; see the notes after them.", "values": {"host_band_gap_eV": 5.68, "stable_charges": [1, 0], "further_charges_may_be_stable": true, "transition_levels": [{"charges": "+1/0", "above_valence_band_eV": 3.7, "below_conduction_band_eV": 1.98}]}, "structure": {"origin_choice": 2, "cell": {"a": 5.243, "c": 11.341}, "sites": [["Ca", "4a", 0, 0.25, 0.125], ["W", "4b", 0, 0.25, 0.625], ["O", "16f", 0.1535, 0.0087, 0.711]], "relaxed_in": "r²SCAN", "starting_structure": "a calculated one from the Materials Project"}, "ground_state": {"method": "r²SCAN", "program": "our DFT code", "energy_above_hull_meV_per_atom": 0, "magnetic_order": "none"}, "notes_on_the_results": {"notes": ["VASP then ran HSE06 on three of the defect's structures and on the perfect cell, with the atoms held. Those are the states that were stable in r²SCAN or might become so, and the hybrid hasn't tested any other charge. The valence-band top is the perfect cell's highest level, moved by r²SCAN's step from its k-point to the true top, and the gap of 5.7 eV is HSE06's by our DFT code. These values leave out spin–orbit coupling, which narrows the ground state's gap by 0.04 eV.", "A charge of −1 isn't counted, since its last carriers may belong to the host, and stay near the defect only in so small a cell. But it may be a real state of the defect.", "As the Fermi level rises through the gap, the defect's charge seems to go from +1 to 0, then −1. (+1/0) lies 3.70 eV above the valence-band top and 1.98 eV below the conduction-band bottom. (0/−1) isn't settled, and came out 5.35 eV above the valence-band top and 0.34 eV below the conduction-band bottom.", "Counting from the valence-band top, the study from r²SCAN's energies, in the same gap, has (+1/0) at 3.78 eV.", "At a charge of +1, it has 1 W at 2.32 Å, 2 Ca at 2.70 Å and 1 O at 2.82 Å, where O had 1 W at 1.79 Å, 2 Ca at 2.44 to 2.47 Å and 1 O at 2.77 Å. At a charge of 0, with one unpaired electron and 83% of the atoms' spin on one W, it has 1 W at 2.34 Å, 2 Ca at 2.68 Å and 1 O at 2.83 Å, where O had 1 W at 1.79 Å, 2 Ca at 2.44 to 2.47 Å and 1 O at 2.77 Å. At a charge of −1, it has 2 W at 2.44 to 2.97 Å, 2 Ca at 2.67 Å and 6 O at 2.78 to 2.97 Å, where O had 2 W at 1.79 to 2.89 Å, 2 Ca at 2.44 to 2.47 Å and 6 O at 2.77 to 2.92 Å, and one W atom has moved 0.8 Å away from the defect's site.", "The remaining notes are on the crystal's structure and ground state.", "The crystal's relaxation began in space group C2/c with 12 atoms in the primitive cell, and ended within 0.03 Å of the higher symmetry of space group I4_1/a.", "An estimate puts this formula's other structure higher. It rests on a stored DFT result in our DFT code's r²SCAN+rVV10, shifted by a fit to the scale of our DFT code's r²SCAN. Only the shift depends on a structure that a learned potential relaxed."]}, "run_times": {"this_property": ["Our DFT code, r²SCAN single point, 2 runs (12 atoms): 8 s (60 k-points) and 14 s (245 k-points) on 4 vCPUs (AMD EPYC).", "Our DFT code, HSE06 single point with band energies (12 atoms, 32 k-points, bands at 2 k-points): 32 s on 16 vCPUs (AMD EPYC).", "Our DFT code, r²SCAN single point with band energies (12 atoms, 128 k-points, bands at 4 k-points): 10 s on 4 vCPUs (AMD EPYC).", "Our DFT code, r²SCAN DFPT Γ-point phonons, permittivity and Born charges with their ground state (12 atoms, 60 k-points, 60-point k-mesh for the density and further k-points of its own for the field's response): 18 s on 16 vCPUs (AMD EPYC).", "pydefect, finite-size charge corrections, 10 runs: 2 to 3 s each on 4 vCPUs (AMD EPYC), summing to 26 s.", "Its runs, timed or not, include those on the perfect crystal, and the semilocal search for the defect's structures."]}}